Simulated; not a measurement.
{"formula": "Sc6As2Te3S", "space_group": "C2/m", "property": "Bader charges", "method": {"name": "r²SCAN, with Bader's analysis of the density", "program": "our DFT code", "known_error": "In our tests on over 100 crystals, our DFT code's and VASP's mean charges of an element differed by 0.01 e in the median, and by about 0.3 e at most, in perchlorates, where our DFT code's match a calculation with all the electrons."}, "notes": ["A Bader charge is not an oxidation state: in a salt it's usually smaller, and in an alloy it also counts how the atoms share the space.", "Our own script averages the atoms' charges, and gives any maximum of the density on a bond between two like atoms of a non-metal or metalloid to those atoms.", "Electrons between the atoms, as in an electride, count as an atom's unless the density has a maximum there.", "The values leave out spin–orbit coupling."], "values": {"mean_charges_e": {"Sc": 1.59, "As": -1.9, "Te": -1.33, "S": -1.76}, "mean_basin_volumes_Å3": {"Sc": 11.8, "As": 30.8, "Te": 36.6, "S": 26.7}}, "structure": {"cell": {"a": 17.505, "b": 3.949, "c": 8.048, "beta": 105.01}, "sites": [["Sc", "4i", 0.1534, 0, 0.5986], ["Sc", "4i", 0.1737, 0, 0.0612], ["Sc", "4i", 0.4929, 0, 0.2814], ["As", "4i", 0.3336, 0, 0.169], ["Te", "2a", 0, 0, 0], ["Te", "4i", 0.3324, 0, 0.6662], ["S", "2c", 0, 0, 0.5]], "relaxed_in": "r²SCAN", "starting_structure": "a calculated one from the Alexandria database"}, "ground_state": {"method": "r²SCAN", "program": "our DFT code", "energy_above_hull_meV_per_atom": 46, "magnetic_order": "none"}, "run_times": {"this_property": ["Our DFT code, r²SCAN single point with Bader charges (12 atoms, 405 k-points): 30 s on 16 vCPUs (AMD EPYC)."]}}